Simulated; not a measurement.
{"formula": "Cs2GeSe3", "space_group": "C2/m", "property": "Bader charges", "method": {"name": "r²SCAN+rVV10, with Bader's analysis of the density", "program": "our DFT code", "known_error": "In our tests on over 100 crystals, our DFT code's and VASP's mean charges of an element differed by 0.01 e in the median, and by about 0.3 e at most, in perchlorates, where our DFT code's match a calculation with all the electrons."}, "notes": ["Sites are numbered by element in the order of the structure's list, and are given only where an element's atoms differ by 0.05 e or more.", "A Bader charge is not an oxidation state: in a salt it's usually smaller, and in an alloy it also counts how the atoms share the space.", "Our own script averages the atoms' charges, and gives any maximum of the density on a bond between two like atoms of a non-metal or metalloid to those atoms.", "The remaining notes are on the crystal's structure and ground state.", "The gap in r²SCAN+rVV10 is typically 20 to 30% too narrow, by our tests."], "caution": "The crystal's structure or ground state is in some doubt; see the notes after the results.", "values": {"mean_charges_e": {"Cs": 0.8, "Ge": 1.03, "Se": -0.88}, "charges_of_unlike_sites_e": {"Se1": -0.79, "Se2": -0.94, "Se3": -0.91}, "mean_basin_volumes_Å3": {"Cs": 39.9, "Ge": 16.1, "Se": 41.7}}, "structure": {"cell": {"a": 14.064, "b": 7.387, "c": 10.24, "beta": 123.51}, "sites": [["Cs", "4i", 0.0847, 0, 0.3615], ["Cs", "4i", 0.2992, 0, 0.1783], ["Ge", "4i", 0.3844, 0, 0.8168], ["Se", "4g", 0, 0.2584, 0], ["Se", "4i", 0.2052, 0, 0.7722], ["Se", "4i", 0.3941, 0, 0.6]], "relaxed_in": "r²SCAN+rVV10", "starting_structure": "a calculated one from the Open Quantum Materials Database"}, "ground_state": {"method": "r²SCAN+rVV10", "program": "our DFT code", "energy_above_hull_meV_per_atom": 0, "magnetic_order": "none"}, "notes_on_the_results": {"notes": ["The remaining notes are on the crystal's structure and ground state.", "The crystal's relaxation began in space group P-1 with 12 atoms in the primitive cell, and ended within 0.03 Å of the higher symmetry of space group C2/m.", "Learned potentials relaxed some other structures of this formula and put them higher, and DFT didn't calculate them, so one may still be lower."]}, "run_times": {"this_property": ["Our DFT code, r²SCAN+rVV10 single point with Bader charges (12 atoms, 100 k-points): 22 s on 16 vCPUs (Intel Xeon)."]}}